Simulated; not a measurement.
{"formula": "Gd2HfO5", "space_group": "Cmcm", "property": "magnetic ground state among collinear orders", "method": {"name": "r²SCAN", "program": "dft", "known_error": "On compounds whose moments are Gd's in our tests, it told rightly whether a magnet has a net moment or is an antiferromagnet in 74 of 88, and gave a net moment to 14 of the 68 antiferromagnets."}, "notes": ["The moments are spins alone, and a site's is that within a sphere whose radius is about 0.4 of its atom's shortest bond.", "The values with spin–orbit coupling rest on a further run, with no atom moved and the spins started along c. All the others leave it out.", "The gap in r²SCAN is typically 20 to 30% too narrow, by our tests."], "caution": "Some of these results are doubtful; see the notes after them.", "structure": {"cell": {"a": 4.117, "b": 11.399, "c": 10.923}, "sites": [["Gd", "8f", 0, 0.1392, 0.0676], ["Hf", "4c", 0, 0.8252, 0.25], ["O", "4c", 0, 0.2706, 0.25], ["O", "8f", 0, 0.0491, 0.6195], ["O", "8f", 0, 0.2881, 0.5902]], "relaxed_in": "r²SCAN", "starting_structure": "a calculated one from the Materials Project"}, "values": {"magnetic_order": "antiferromagnetic", "kind_of_order_is_decided_in_this_method": true, "net_moment_μB_per_formula_unit": 0.0, "site_moments_μB": {"Gd": [6.83, -6.83]}, "with_spin_orbit": {"sizes_of_spin_moments_μB": {"Gd": 6.79}}, "without_it_on_the_same_k_points": {"sizes_of_spin_moments_μB": {"Gd": 6.83}}, "list_of_orders": [{"order": "the ground state's order (spins opposed in all of the Gd–Gd pairs at 3.50 Å, all at 3.58 Å, all at 3.98 Å and none at 4.12 Å)", "energy_meV_per_magnetic_atom": -3.5}, {"order": "spins opposed in all of the Gd–Gd pairs at 3.50 Å, all at 3.58 Å, none at 3.98 Å and none at 4.12 Å", "energy_meV_per_magnetic_atom": -3.4}, {"order": "spins opposed in all of the Gd–Gd pairs at 3.50 Å, half at 3.58 Å, all at 3.98 Å and all at 4.12 Å", "energy_meV_per_magnetic_atom": -3.1}, {"order": "spins opposed in all of the Gd–Gd pairs at 3.50 Å, half at 3.58 Å, none at 3.98 Å and all at 4.12 Å", "energy_meV_per_magnetic_atom": -3.0}, {"order": "parallel spins", "energy_meV_per_magnetic_atom": 0}]}, "ground_state": {"method": "r²SCAN", "program": "dft", "energy_above_hull_meV_per_atom": 55}, "notes_on_the_results": {"notes": ["By their coarse meshes of k-points, the list's energies can be several meV off.", "Another structure of this formula, one from the Materials Project in space group Pnma, lies 6 meV per atom below the crystal.", "Spins are opposed in all of the Gd–Gd pairs at 3.50 Å and in all at 3.58 Å. The spins form alternating (001) layers, 1.5 to 4.0 Å apart.", "This is the lowest state found from 13 collinear starts. The list's distances and energies, per Gd, are from rougher runs with fewer k-points, on the structure relaxed from parallel spins. With the full k-points, and relaxed only where that promised a gain, this state lies 3.5 meV per Gd below parallel spins. The list leaves out further states, from −1.9 up."]}}